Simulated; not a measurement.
{"property": "core-level binding energies and their shifts (XPS)", "surface": "bare CoSi₂(111), ending in a Si–Co–Si trilayer", "species": "SOCl2 (thionyl chloride), adsorbed whole. Its S is bonded to 1 Co of the surface.", "structure_from": "r²SCAN+rVV10 in our DFT code relaxed it, after a search with a learned potential. It's the lowest structure found in which the adsorbate stays whole, but the search also met a lower product of a reaction. In that functional it lies at -0.83 eV from the clean slab and the free adsorbate.", "series": ["Core levels after adsorption of chlorinating gases on bare CoSi₂(111), ending in a Si–Co–Si trilayer, changing the gas", "Core levels after adsorption of compounds of S on bare CoSi₂(111), ending in a Si–Co–Si trilayer, changing the ligands", "Core levels after adsorption of SOCl2 on bare silicides and aluminides, changing the compound"], "slab": "The slab was cut from the bulk crystal, with 3 Si–Co–Si trilayers. The lowest is held at the bulk's places. Here its cell has 54 Si, 27 Co, S, O and 2 Cl in all, on 1.10 nm², which makes 0.91 of the added species per nm².", "definition": "A binding energy is the energy that takes one electron out of that atom's core shell, with the other electrons relaxed and the nuclei held, as in the main line of an X-ray photoelectron spectrum (XPS). It counts from the Fermi level. For a shift from a gas, the clean face's work function is added. A shift is this line less the other, so that a positive one is a higher binding energy. Its initial-state part is the change in the depth of the shell's Kohn–Sham level without a hole, and its final-state part is the rest, which is negative where the hole is better screened. Satellites, multiplets and vibrations are left out.", "method": "Plane-wave PAW DFT in VASP 6.6.1, in r²SCAN, RPBE and PBEsol, all on that one structure, with a cutoff of 450 eV, real-space projectors, Gaussian smearing of 0.15 eV, a shifted 3×3 mesh, and the Coulomb kernel cut off across the vacuum. The PAW files are Si_GW, Co, S_GW, O and Cl_GW. Each energy is the difference of two self-consistent total energies, with and without the hole (ΔSCF). The hole is spherical and has no spin, and the rest of the core is frozen. The runs have no spin. The electron goes to the Fermi level. Our own classical correction, for a charge and its mirror image with the calculated dipole, takes out the repulsion of the hole's periodic images. Charges are Bader's, from critic2, and count the hole's own. They're only a rough guide to a shift, since a hole makes its atom's basin swell, and the border between two atoms of one element moves easily. So a species' gain of Bader electrons overstates what the hole draws from the slab, most of all where its atom is bonded to the surface. A bond here is a distance within about 0.4 Å of the sum of two covalent radii.", "scale": "The calculation gives only differences, so each functional is made to match one measured line of each element, which no shift depends on: S 2p3/2 at 170.2 eV in H2S gas (as given by Jolly, 1980); Cl 2p3/2 at 207.39 eV in HCl gas (as given by Beach, 1985); O 1s at 539.9 eV in H2O gas (as given by Ozaki et al., 2016); Co 2p3/2 at 778.06 eV from the Fermi level in CoTe₂ (as given by Shelke et al., 2025); Si 2p3/2 at 107.1 eV in SiH4 gas (our estimate from the 107.3 eV that Ozaki et al., 2016 give for Si 2p, which we take for the doublet's centre).", "known_errors": "Our lab check was on faces of metals, clean and with atoms or small molecules. r²SCAN missed 19 measured shifts of the substrate's own top atoms by 0.07 eV on average, or 20% of their mean size (RPBE by 0.06 eV and PBEsol by 0.06 eV), and by 0.1 at most, and had the right sign in 15 of the 15 of 0.2 eV or more. It missed 34 binding energies by 0.20 eV on average, or 0.05% (RPBE by 0.26 eV and PBEsol by 0.27 eV), and by 0.7 at most. In a change of those from one species or surface to another it missed by 0.29 eV, or 23% of the changes' mean size. That met our own marks. It had no case like this one, with such a species on this sort of substrate, so these values' errors may be larger. The scale of Co is set in a metallic crystal, and carries over to other materials less well. On such scales r²SCAN's binding energies of gases were off from measurements by -0.1 to +0.1 eV for Sn, -1.2 to -0.3 eV for Ti, -1.1 to -0.3 eV for Cr, +0.3 to +0.4 eV for Fe and +0.2 to +0.9 eV for Co (at most 0.3%), and no other element was tested. A distance between such a line and another element's has that error too, and shifts between like compounds should be surer. On the molecules by which we chose the PAW files, r²SCAN's shifts differed on average from those of all-electron PySCF, whose whole core relaxes, by 0.29 eV for S (6%; 6 molecules; 0.05 eV in the final-state part alone), 0.09 eV for Cl (3%; 7 molecules; 0.03 eV in the final-state part alone), 0.03 eV for O (2%; 8 molecules; 0.05 eV in the final-state part alone), 0.04 eV for Co (5%; 2 molecules; 0.17 eV in the final-state part alone) and 0.18 eV for Si (7%; 6 molecules; 0.11 eV in the final-state part alone). In tests on Al, Cu or Ru, a line moved by 0.02 eV on average and 0.07 at most with the holes twice as far apart, at the same coverage (6 holes, in PBEsol); by 0.01 eV on average and 0.02 at most with a finer k-mesh (6 holes, in PBEsol); by 0.04 eV on average and 0.14 at most with a cutoff of 600 eV and exact projectors (6 holes, in r²SCAN). At the top of a tall species the holes' distance moved one by 0.11 eV. No thicker slab of a metal was tested. No shift of a surface species from a free molecule was checked against measurements, and such a one also has the error of the face's vacuum level. The lines are for this coverage, and include the field of the species in the other cells. In three PBEsol tests outside metals, a quarter of the coverage moved a line by 0.14 to 0.37 eV, or 14 to 27% of the species' change to the vacuum level. A line also depends on its structure: bonds 0.02 Å shorter moved one molecule's Hf 4f by 0.22 eV.", "substrate": {"about": "Its own lines are of a hole in a supercell of 81 atoms of the bulk crystal, at the slab's calculated lattice. The scales' crystals have lattices of their own, so even a pure metal's line can differ a little from the one that sets its scale.", "binding_energy_eV": {"Co 2p3/2": {"r²SCAN": 778.54, "RPBE": 778.61, "PBEsol": 778.59}, "Si 2p3/2": {"r²SCAN": 99.39, "RPBE": 99.5, "PBEsol": 99.58}}, "clean_face's_work_function_eV": {"r²SCAN": 5.29, "RPBE": 5.06, "PBEsol": 5.2}, "work_function_with_the_species_in_r²SCAN_eV": 5.64}, "lines": [{"line": "S 2p3/2", "atom": "S1", "which_is": "S in SOCl2, bonded to O and 2 Cl, and to Co of the surface", "atoms_like_it_with_itself": 1, "bond_lengths_ang": {"O": [1.44], "Cl": [2.13, 2.13], "surface Co": [2.08]}, "height_over_the_clean_face's_outermost_heavy_atom_ang": 1.9, "binding_energy_eV": {"r²SCAN": 165.55, "RPBE": 165.41, "PBEsol": 165.42}, "shifts": [{"from": "free SOCl2's S bonded to O and 2 Cl", "eV": {"r²SCAN": -3.55, "RPBE": -3.62, "PBEsol": -3.54}, "initial-state_part_in_r²SCAN_eV": 0.28, "final-state_part_in_r²SCAN_eV": -3.83}], "in_r²SCAN": {"bader_charge_without_and_with_the_hole_e": [1.42, 0.96], "species'_gain_of_bader_electrons_with_the_hole": 1.07, "correction_for_the_hole's_images_already_included_eV": 0.0}}, {"line": "Cl 2p3/2", "atom": "Cl2", "which_is": "Cl in SOCl2, bonded to S", "atoms_like_it_with_itself": 2, "bond_lengths_ang": {"S": [2.13]}, "height_over_the_clean_face's_outermost_heavy_atom_ang": 2.8, "binding_energy_eV": {"r²SCAN": 197.83, "RPBE": 197.85, "PBEsol": 197.92}, "shifts": [{"from": "free SOCl2's Cl bonded to S", "eV": {"r²SCAN": -3.31, "RPBE": -3.41, "PBEsol": -3.3}, "initial-state_part_in_r²SCAN_eV": -0.32, "final-state_part_in_r²SCAN_eV": -2.99}], "in_r²SCAN": {"bader_charge_without_and_with_the_hole_e": [-0.28, 0.09], "species'_gain_of_bader_electrons_with_the_hole": 0.78, "correction_for_the_hole's_images_already_included_eV": -0.01}}, {"line": "O 1s", "atom": "O3", "which_is": "O in SOCl2, bonded to S", "atoms_like_it_with_itself": 1, "bond_lengths_ang": {"S": [1.44]}, "height_over_the_clean_face's_outermost_heavy_atom_ang": 2.5, "binding_energy_eV": {"r²SCAN": 530.65, "RPBE": 530.63, "PBEsol": 530.77}, "shifts": [{"from": "free SOCl2's O bonded to S", "eV": {"r²SCAN": -3.2, "RPBE": -3.33, "PBEsol": -3.23}, "initial-state_part_in_r²SCAN_eV": -0.44, "final-state_part_in_r²SCAN_eV": -2.76}], "in_r²SCAN": {"bader_charge_without_and_with_the_hole_e": [-1.2, -0.76], "species'_gain_of_bader_electrons_with_the_hole": 0.78, "correction_for_the_hole's_images_already_included_eV": -0.01}}, {"line": "Co 2p3/2", "atom": "Co4", "which_is": "surface Co bonded to 7 Si, and to S of the species", "atoms_like_it_with_itself": 1, "bond_lengths_ang": {"Si": "2.30 to 2.65", "species S": [2.08]}, "height_over_the_clean_face's_outermost_heavy_atom_ang": -0.2, "binding_energy_eV": {"r²SCAN": 778.66, "RPBE": 778.69, "PBEsol": 778.7}, "shifts": [{"from": "the substrate's own line", "eV": {"r²SCAN": 0.12, "RPBE": 0.09, "PBEsol": 0.11}, "initial-state_part_in_r²SCAN_eV": 0.33, "final-state_part_in_r²SCAN_eV": -0.21}], "in_r²SCAN": {"bader_charge_without_and_with_the_hole_e": [-0.61, -0.42], "correction_for_the_hole's_images_already_included_eV": 0.0}}], "agreement_of_the_functionals": {"shifts_whose_sign_they_agree_on": 3, "shifts_whose_sign_they_disagree_on": 0, "other_shifts_within_0.1_eV_of_zero_in_one_or_more": 1, "their_mean_span": "0.09 eV, or 4% of the shifts' mean size"}, "clean_face's_top_atoms'_binding_energies_in_r²SCAN_eV": ["Co bonded to 7 Si, 0.7 Å deep: 778.24"], "structure": {"about": "In Å, with z along the outward normal. The atoms with lines are numbered, and the rest of the species and the slab's nearest atoms follow.", "cell_ang": [[11.259, 0.0, 0.0], [-5.629, 9.75, 0.0], [0.0, 0.0, 21.0]], "atoms": ["S1 0.00 0.00 0.00", "Cl2 -0.14 -1.88 0.98", "O3 1.11 0.64 0.65", "Co4 -0.15 -0.09 -2.07", "Cl -1.70 0.82 0.98", "Si -0.15 2.21 -1.89", "Si 1.84 -1.24 -1.89", "Si -2.14 -1.24 -1.88", "Si -2.00 0.97 -3.25", "Si 1.70 0.98 -3.25", "Si -0.15 -2.22 -3.25", "Si -0.15 -0.09 -4.72"]}, "run_times": ["the ground state of a slab in VASP, in PBEsol and then RPBE and then r²SCAN (85 atoms): 2,250 s on 16 vCPUs (AMD EPYC).", "a core hole of a slab in VASP, in PBEsol and then RPBE and then r²SCAN, 4 runs (85 atoms): 935 to 2,355 s each on 16 vCPUs (AMD EPYC, Intel Xeon)."]}